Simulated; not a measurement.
{"formula": "CsRbKSb", "space_group": "P-3m1", "property": "effective masses", "method": {"name": "r²SCAN+rVV10 without spin–orbit coupling or phonons, as the bare bands' conductivity masses, averaged over each edge's carriers at 300 K", "program": "The DFT code and BoltzTraP2 26.3.1", "known_error": "In our tests against HSE06 with spin–orbit coupling, r²SCAN's mean masses were 8% off for the electrons of 12 semiconductors and 13% off for the holes of nine, which were mostly too light."}, "notes": ["A carrier's mass is the harmonic mean over directions.", "The distance to the next band is the least at one k-point, among the states within 0.1 eV of the edge.", "Spin–orbit coupling on its heavy atoms can change the masses markedly.", "The remaining notes are on the crystal's structure and ground state.", "Without spin–orbit coupling, a narrow gap in r²SCAN+rVV10 of a compound of Sb, Te, Hg or Tl can be too wide as well as too narrow."], "caution": "The crystal's structure or ground state is in some doubt; see the notes after the results.", "values": {"electron_mass_mₑ": 0.2, "electron_masses_by_direction_mₑ": {"in the ab plane": 0.21, "along c": 0.19}, "electron_density_of_states_mass_mₑ": 0.19, "effective_density_of_conduction_states_at_300_K_per_cm3": 2.2e+18, "conduction_bottom_at": "Γ", "distance_to_the_next_conduction_band_eV": 1.71, "hole_mass_mₑ": 2.6, "hole_masses_by_direction_mₑ": {"in the ab plane": 2.3, "along c": 3.8}, "hole_density_of_states_mass_mₑ": 5.8, "effective_density_of_valence_states_at_300_K_per_cm3": 3.5e+20, "valence_top_at": "M", "distance_to_the_next_valence_band_eV": 0.0}, "structure": {"cell": {"a": 6.154, "c": 11.565}, "sites": [["Cs", "2d", "1/3", "2/3", 0.0863], ["Rb", "2d", "1/3", "2/3", 0.4174], ["K", "2c", 0, 0, 0.2638], ["Sb", "2d", "1/3", "2/3", 0.7416]], "relaxed_in": "r²SCAN+rVV10", "starting_structure": "a calculated one from the Open Quantum Materials Database"}, "ground_state": {"method": "r²SCAN+rVV10", "program": "dft", "energy_above_hull_meV_per_atom": 23, "magnetic_order": "none"}, "notes_on_the_results": {"notes": ["The remaining notes are on the crystal's structure and ground state.", "Another structure of this formula, one from Alexandria in space group F-43m, lies 21 meV per atom below the crystal."]}, "run_times": {"this_property": ["r²SCAN+rVV10 single point with band energies, 2 runs (8 atoms, 75 k-points): 15 s (bands at 28 k-points) and 16 s (bands at 19 k-points) on 4 vCPUs (Intel Xeon).", "r²SCAN+rVV10 single point with band energies, 4 runs (8 atoms, 75 k-points): from 3 s (bands at 105 k-points) to 31 s (bands at 320 k-points) on 16 vCPUs, summing to 76 s.", "BoltzTraP2, band interpolation and Boltzmann transport (8 atoms, 6 bands, 290 irreducible k-points): 18 s on 4 vCPUs (Intel Xeon).", "Together these used 24 vCPU-minutes."]}}